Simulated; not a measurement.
{"formula": "C7H9ClN4O", "space_group": "P-1", "property": "relaxed structure and formation energy", "method": {"name": "r²SCAN+rVV10", "program": "dft", "known_error": "On molecular and organic crystals with hydrogen in our tests, none with a Hubbard U, it put 14 formation energies 0.1 eV per atom below their measured enthalpies, and made volumes 5% too small, on average. Its competing phases and elements may have used any of our builds. Put on one zero, their energies agreed within 0.13 meV per atom in nine of ten, but about one magnetic run in fifty ended in another state."}, "notes": ["The hull is built from a list of measured and predicted phases of these elements, in the same method. Most of those were relaxed by a learned potential and then loosely by DFT, which in a few left the potential's cell as it was.", "The formation energy leaves out zero-point energy, which matters with so much hydrogen, and in our tests those of compounds rich in N–H bonds lay 0.06 to 0.19 eV per atom below their measured enthalpies.", "The cohesive energy is relative to free atoms, and not to free molecules.", "An organic compound can lie far above the hull and still keep, since its bonds change only over high barriers.", "The groups are judged by their atoms' distances, and leave out bonds to metals.", "A label such as C1 counts that element's sites, in the structure's order.", "The formation energy is relative to graphite, H₂ molecules, O₂ molecules, N₂ molecules and Cl₂ molecules.", "Our list of phases has no other structure of this formula, so none was compared.", "In a crystal of molecules, the gap in r²SCAN+rVV10 was typically 35 to 45% narrower than by G₀W₀ in our tests."], "structure": {"cell": {"a": 4.674, "b": 8.167, "c": 11.425, "alpha": 104.48, "beta": 94.71, "gamma": 103.41}, "sites": [["C", "2i", 0.0389, 0.159, 0.2895], ["C", "2i", 0.0998, 0.013, 0.3356], ["C", "2i", 0.1189, 0.1784, 0.1765], ["C", "2i", 0.0984, 0.5978, 0.8154], ["C", "2i", 0.1059, 0.7249, 0.6516], ["C", "2i", 0.192, 0.471, 0.8723], ["C", "2i", 0.3779, 0.9516, 0.1595], ["H", "2i", -0.0014, 0.3865, 0.8941], ["H", "2i", 0.1082, 0.0876, 0.6727], ["H", "2i", 0.178, 0.7219, 0.5632], ["H", "2i", 0.196, 0.0633, 0.4323], ["H", "2i", 0.286, 0.5172, 0.6614], ["H", "2i", 0.3382, 0.0926, 0.033], ["H", "2i", 0.3338, 0.545, 0.959], ["H", "2i", 0.312, 0.3921, 0.8145], ["H", "2i", 0.3793, 0.8413, 0.2989], ["O", "2i", 0.4633, 0.131, 0.8988], ["N", "2i", 0.0507, 0.2975, 0.1254], ["N", "2i", 0.1755, 0.6069, 0.7057], ["N", "2i", 0.2742, 0.0734, 0.1142], ["N", "2i", 0.3082, 0.9348, 0.2676], ["Cl", "2i", 0.4896, 0.6685, 0.4006]], "relaxed_in": "r²SCAN+rVV10", "before_relaxation": {"source": "a measured one from the Crystallography Open Database", "space_group": "P-1", "cell": {"a": 4.877, "b": 8.104, "c": 11.832, "alpha": 105.6, "beta": 91.87, "gamma": 102.17}, "sites": [["C", "2i", 0.0306, 0.1768, 0.2882], ["C", "2i", 0.1017, 0.0335, 0.335], ["C", "2i", 0.1028, 0.1908, 0.177], ["C", "2i", 0.1173, 0.5863, 0.8161], ["C", "2i", 0.1187, 0.707, 0.6554], ["C", "2i", 0.2161, 0.4613, 0.8705], ["C", "2i", 0.3741, 0.9632, 0.1595], ["H", "2i", 0.0573, 0.3734, 0.8781], ["H", "2i", 0.0687, 0.055, 0.6676], ["H", "2i", 0.1713, 0.7068, 0.5805], ["H", "2i", 0.1803, 0.083, 0.4165], ["H", "2i", 0.2867, 0.5191, 0.6722], ["H", "2i", 0.3018, 0.092, 0.0475], ["H", "2i", 0.312, 0.5241, 0.947], ["H", "2i", 0.3429, 0.4057, 0.8215], ["H", "2i", 0.3863, 0.8898, 0.2969], ["O", "2i", 0.4614, 0.1181, 0.8972], ["N", "2i", 0.0333, 0.3059, 0.1247], ["N", "2i", 0.1909, 0.5914, 0.7085], ["N", "2i", 0.2644, 0.0843, 0.1167], ["N", "2i", 0.3026, 0.9525, 0.2658], ["Cl", "2i", 0.4633, 0.6821, 0.3984]]}}, "values": {"formation_energy_eV_per_atom": -0.287, "energy_above_hull_meV_per_atom": 141, "cohesive_energy_eV_per_atom": 4.76, "band_gap_eV": 3.29, "gap_is_direct": false, "least_direct_gap_eV": 3.37, "density_g_per_cm3": 1.64, "volume_Å3_per_atom": 9.23, "magnetic_order": "none", "covalent_groups_of_non_metals_per_formula_unit": {"C7H9N4O": 1}, "dimensions_of_bonding": 0, "is_polar": false, "nearest_neighbours_Å": {"H–N": 1.03, "C–H": 1.09, "C–O": 1.24, "C–N": 1.32, "C–C": 1.37, "H–Cl": 2.06}, "neighbours": {"C1": "3 C (1 at 1.37, 1 at 1.41 and 1 at 1.49 Å)", "C2": "2 H at 1.09 and 1.10 Å (108° apart), 1 N at 1.46 Å and 1 C at 1.49 Å (N–C–C 111°)", "C3 and C4": "2 N at 1.32 to 1.36 Å and 1 C at 1.41 to 1.48 Å", "C5": "1 H at 1.09 Å, 1 N at 1.35 Å and 1 C at 1.37 Å (N–C–C 119°)", "C6": "3 H at 1.09 Å and 1 C at 1.48 Å", "C7": "1 O at 1.24 Å and 2 N at 1.34 and 1.39 Å", "H1, H2, H3, H4, H7 and H8": "1 C at 1.09 to 1.10 Å", "H5 and H9": "1 N at 1.03 to 1.05 Å, facing 1 Cl at 2.06 to 2.16 Å (N–H···Cl 167 to 171°)", "H6": "1 N at 1.04 Å, facing 1 O at 1.76 Å (N–H···O 177°)", "O": "1 C at 1.24 Å", "N1": "2 C at 1.32 and 1.34 Å (118° apart)", "N2, N3 and N4": "1 H at 1.03 to 1.05 Å and 2 C at 1.34 to 1.46 Å (C–N–C 122 to 126°)", "Cl": "1 H at 2.06 Å"}, "lowest_mixture_of_other_formulas": [{"formula": "NH4Cl", "space_group": "P-43m", "share_of_atoms": 0.273, "formation_energy_eV_per_atom": -0.706, "structure_is_from": "the Materials Project"}, {"formula": "NH4CH2O2N", "space_group": "Ibam", "share_of_atoms": 0.25, "formation_energy_eV_per_atom": -0.731, "structure_is_from": "the Materials Project"}, {"formula": "C", "share_of_atoms": 0.25}, {"formula": "C3H6N6", "space_group": "P2_1/c", "share_of_atoms": 0.227, "formation_energy_eV_per_atom": -0.23}], "energy_above_that_mixture_meV_per_atom": 141}, "measured": ["Measured at 298 K: a = 4.877 Å, b = 8.104 Å, c = 11.832 Å, α = 105.60°, β = 91.87° and γ = 102.17° (Chernyshev and Tursina, Acta Crystallographica E, 2005; COD 2205235). The relaxed volume is 7.3% smaller. In the measured cell, the relaxed fractional coordinates put every atom but H within 0.20 Å of its measured place, and every H within 0.40 Å. A measured place of H is often rough, above all where it was found with X-rays, which hardly see H and put it too near the atom that it is bonded to.", "Measured: volume 9.96 Å³/atom (298 K, diffraction)."], "notes_on_the_results": {"notes": ["DFT reaches this structure both by itself and after a learned potential has taken the relaxation's first steps. No distortion of lower symmetry was looked for, except any that an order of spins or orbitals brings, so the crystal may be unstable against one.", "Its volume ends 7% smaller than in the measured structure from which it began. The calculation leaves out thermal and zero-point expansion.", "The strongest bonds, judged by their lengths, form separate C₇H₉ON₄ groups and single Cl atoms, and the shortest contact between those is H–O at 1.76 Å. That joins two of one kind of part, and not parts of different kinds. Between atoms other than H it is O–N at 2.79 Å.", "No moments survive from a start with parallel spins.", "The band gap is indirect, from the zone-boundary point k = (0, 0.5, −0.5) to the zone-boundary point k = (0.5, −0.5, 0). The least direct gap lies at the zone-boundary point k = (0.5, −0.5, 0). Here k is in the reciprocal axes of the conventional cell."]}, "run_times": {"relaxation_and_ground_state": ["The learned potential PET-MAD, first guess at the structure, which DFT may not use (44 atoms): 29 s on 4 vCPUs (AMD EPYC).", "r²SCAN+rVV10 single point, 2 runs (44 atoms, 24 k-points, spin-polarised): 8 to 20 s each on 16 vCPUs.", "r²SCAN+rVV10 relaxation, 5 runs (44 atoms): from 10 s (30 k-points, 2 steps) to 46 s (24 k-points, 16 steps) on 16 vCPUs (AMD EPYC), summing to 1.9 min.", "r²SCAN+rVV10 single point with band energies, 2 runs (44 atoms, 30 k-points): 18 s (bands at 125 k-points) and 19 s (bands at 60 k-points) on 16 vCPUs.", "Together these used 50 vCPU-minutes."]}}